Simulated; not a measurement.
{"formula": "MgIr4Ga3", "space_group": "R-3m", "property": "relaxed structure and formation energy", "method": {"name": "r²SCAN", "program": "our DFT code", "known_error": "On alloys and other crystals with few anions or none in our tests, it missed measured formation enthalpies by 0.05 eV per atom and volumes by 1.5% on average. Its competing phases and elements may have used any of our builds. Put on one zero, their energies agreed within 0.13 meV per atom in nine of ten, but about one magnetic run in fifty ended in another state."}, "notes": ["A learned potential took the relaxation's first steps, and DFT finished it. No distortion of lower symmetry was looked for, except any that an order of spins or orbitals brings, so the crystal may be unstable against one.", "The values with spin–orbit coupling rest on a further run, with no atom moved. All the others leave it out. In our tests on six compounds, our DFT code and VASP differed by 0.01 eV per atom on average in the coupling's effect on the formation energy.", "The hull is built from a list of measured and predicted phases of these elements, in the same method. Most of those were relaxed by a learned potential and then loosely by DFT, which in a few left the potential's cell as it was.", "In our tests the cohesive energies of 22 transition metals missed by 0.4 eV per atom on average, and a compound carries its elements' errors in proportion.", "The states at the Fermi level are averaged over about 0.1 eV.", "A label such as Ir1 counts that element's sites, in the structure's order.", "The formation energy is relative to hcp Mg, fcc Ir and α-Ga."], "values": {"formation_energy_eV_per_atom": -0.534, "energy_above_hull_meV_per_atom": 0, "cohesive_energy_eV_per_atom": 5.37, "band_gap_eV": 0.0, "states_at_fermi_level_per_eV_per_atom": 0.14, "unenhanced_sommerfeld_coefficient_mJ_per_K2_per_mol_of_atoms": 0.33, "density_g_per_cm3": 14.95, "volume_Å3_per_atom": 13.91, "magnetic_order": "none", "formation_energy_with_spin_orbit_eV_per_atom": -0.504, "band_gap_with_spin_orbit_eV": 0.0, "states_at_fermi_level_with_spin_orbit_per_eV_per_atom": 0.15, "dimensions_of_bonding": 3, "is_polar": false, "nearest_neighbours_Å": {"Ir–Ga": 2.55, "Mg–Ir": 2.65}, "neighbours": {"Mg": "8 Ir (6 at 2.65 and 2 at 2.68 Å) and 6 Ga at 2.99 Å", "Ir1": "7 Ga (3 at 2.61, 1 at 2.63 and 3 at 2.68 Å), 1 Mg at 2.68 Å and 6 Ir (3 at 2.96 and 3 at 3.03 Å)", "Ir2": "5 Ga (1 at 2.55, 3 at 2.58 and 1 at 2.61 Å), 3 Mg at 2.65 Å and 6 Ir (3 at 3.03 and 3 at 3.11 Å)", "Ga1": "8 Ir (2 at 2.55 and 6 at 2.61 Å) [cube]", "Ga2": "8 Ir at 2.58 to 2.68 Å and 3 Mg at 2.99 Å"}, "shortest_distances_of_other_pairs_Å": {"Ga–Ga": 3.07}, "lowest_mixture_of_other_formulas": [{"formula": "MgIr3Ga2", "space_group": "P4/mmm", "share_of_atoms": 0.5, "formation_energy_eV_per_atom": -0.51, "structure_is_from": "Alexandria"}, {"formula": "MgIr6Ga5", "space_group": "Cmmm", "share_of_atoms": 0.5, "formation_energy_eV_per_atom": -0.509, "structure_is_from": "Alexandria"}], "energy_above_that_mixture_meV_per_atom": -24}, "structure": {"cell": {"a": 4.29, "c": 20.949}, "sites": [["Mg", "3a", 0, 0, 0], ["Ir", "6c", 0, 0, 0.128], ["Ir", "6c", 0, 0, 0.3783], ["Ga", "3b", 0, 0, 0.5], ["Ga", "6c", 0, 0, 0.2536]], "relaxed_in": "r²SCAN", "before_relaxation": {"source": "a guess, made by putting other elements into another crystal's structure, and relaxing or resizing it with learned potentials", "space_group": "R-3m", "cell": {"a": 4.287, "c": 20.947}, "sites": [["Mg", "3a", 0, 0, 0], ["Ir", "6c", 0, 0, 0.1277], ["Ir", "6c", 0, 0, 0.3782], ["Ga", "3b", 0, 0, 0.5], ["Ga", "6c", 0, 0, 0.2534]]}}, "notes_on_the_results": {"notes": ["Another structure of this formula, one from Alexandria in space group P4/mmm, lies 5 meV per atom above the crystal, which counts as a tie, and has nearly the same volume.", "The relaxed crystal is itself among the listed phases, one built by analogy with a form of MgCo₄Ga₃.", "No lower state came from starting with parallel spins."]}, "run_times": {"relaxation_and_ground_state": ["The learned potential PET-MAD, first guess at the structure, which DFT may not use (8 atoms): 10 s on 4 vCPUs (AMD EPYC).", "Our DFT code, r²SCAN single point, 5 runs (8 atoms): from 6 s (256 k-points, light settings) to 12 s (864 k-points) on 4 vCPUs (AMD EPYC), summing to 46 s.", "Our DFT code, r²SCAN relaxation (8 atoms, 392 k-points, 4 steps): 15 s on 4 vCPUs (AMD EPYC).", "Our DFT code, r²SCAN relaxation (8 atoms, 864 k-points, 4 steps): 10 s on 16 vCPUs (AMD EPYC).", "Our DFT code, r²SCAN single point with band energies (8 atoms, 500 k-points, bands at 213 k-points): 9 s on 16 vCPUs (AMD EPYC).", "Our DFT code, r²SCAN single point with density of states (8 atoms, 196 k-points, 1,568-point k-mesh for the density of states): 15 s on 4 vCPUs (AMD EPYC).", "Our DFT code, r²SCAN+SOC single point with density of states (8 atoms, 196 k-points, 1,568-point k-mesh for the density of states): 17 s on 16 vCPUs (AMD EPYC).", "Together these used 15 vCPU-minutes."]}}